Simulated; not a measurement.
{"formula": "HoIr2", "space_group": "Fd-3m", "property": "a structure, formation energy and energy above competing phases from up to four learned potentials", "method": {"name": "a look by learned potentials, starting from the crystal as relaxed in r²SCAN", "program": "UPET 0.3.1; MACE 0.3.16; ASE 3.30", "run_in": "the learned potential PET-OMat", "as_run": ["Learned potentials relaxed the crystal again, with its symmetry kept, so the structure and all values here come from their relaxations and not from DFT's. They give no moments and no gap. This is PET-OMat's structure."], "in_general": "Up to four learned potentials, and not DFT, relax the crystal, its elements and its likeliest competing phases: PET-MAD 1.6 and PET-OMATPES, which learned r²SCAN, and PET-OMat and MACE-MPA-0, which learned PBE. The first that suits it gives the values. None has dispersion or tells magnetic orders apart. For nine in ten dense, nonmagnetic crystals, volume was within 1% of r²SCAN's, and energy above competing phases within 25 meV per atom. ASE relaxes each structure, and our own scripts compare their energies. A gas is taken as a solid, with a fixed correction to r²SCAN's gas in the potentials that learned that functional.", "caveats": ["PET-OMat learned PBE, so this tool's usual accuracy against r²SCAN doesn't hold here. In our tests its volumes were typically 2% larger than r²SCAN's, and its formation energies up to 0.3 eV per atom higher, though most of that cancelled in the energy above competing phases.", "Our PAW files hold the 4f electrons of Ho in the core, as those of a trivalent ion, so its 4f moments and levels are left out unless a method treats that shell by name."]}, "notes": ["potential | learned from | space group | volume (Å³ per atom) | formation energy (eV per atom) | height above the lowest mixture (meV per atom)", "PET-MAD is left out, since it didn't learn Ho soundly. PET-OMATPES is left out, since it learned Ho with 4f in the valence, where our DFT holds it in the core.", "PET-OMat learned PBE, so this tool's usual accuracy against r²SCAN doesn't hold here. In our tests its volumes were typically 2% larger than r²SCAN's, and its formation energies up to 0.3 eV per atom higher, though most of that cancelled in the energy above competing phases.", "Fixed settings of the potentials' relaxations of a crystal and its competing phases, unless a run says otherwise: BFGS moves the atoms and the cell together, in steps of up to 0.15 Å, until the forces are under 0.003 eV/Å or ten energies in a row lie within 0.04 meV per atom. It stops after 300 steps, or fewer in a cell of over 20 atoms, and has then settled only if its energy moved by under 2 meV per atom in the last fifth of those steps."], "values": {"volume_in_a_learned_potential_at_its_own_relaxed_structure_in_Å³_per_atom": 18.0, "formation_energy_in_a_learned_potential_at_its_own_relaxed_structures_in_eV_per_atom": -0.829, "energy_above_competing_phases_in_a_learned_potential_at_its_own_relaxed_structures_in_meV_per_atom": -141}, "structure": {"origin_choice": 2, "cell": {"a": 7.507}, "sites": [["Ho", "8a", 0.125, 0.125, 0.125], ["Ir", "16d", 0.5, 0.5, 0.5]], "relaxed_in": "r²SCAN", "starting_structure": "a measured one from the Crystallography Open Database"}, "notes_on_the_results": {"notes": ["Learned potentials relaxed the crystal again, with its symmetry kept, so the structure and all values here come from their relaxations and not from DFT's. They give no moments and no gap. This is PET-OMat's structure.", "Relaxed HoIr₂: space group Fd-3m, 6 atoms in the primitive cell, 18.00 Å³ per atom, 16.90 g/cm³", "{\"group\": \"Fd-3m\", \"origin\": 2, \"cell\": {\"a\": 7.559}, \"sites\": [[\"Ho\", \"8a\", 0.125, 0.125, 0.125], [\"Ir\", \"16d\", 0.5, 0.5, 0.5]]}", "Neighbours: Ho has 12 Ir at 3.13 Å and 4 Ho at 3.27 Å. Ir has 6 Ir at 2.67 Å and 6 Ho at 3.13 Å [icosahedron].", "PET-OMat | PBE | Fd-3m | 18.00 | −0.829 | −141", "MACE-MPA-0 | PBE | Fd-3m | 18.01 | −0.825 | −142", "Each potential's energies are on its own scale. It relaxed the elements too, and the listed phases that were likeliest to compete: 3 compounds of other formulas. In PET-OMat the energy above these competing phases is −141 meV per atom, which is the height above the mixture.", "In each potential, the lowest mixture is 67% HoIr₃ (structure by analogy, space group P6_3/mmc) and 33% HoIr (from the Materials Project, space group Pm-3m), by atoms.", "Relaxing the crystal took 3 steps in PET-OMat and 3 steps in MACE-MPA-0."]}, "run_times": {"this_calculation": ["The learned potentials MACE-MPA-0 and PET-OMat, relaxation in each, 7 runs: from 9 s (4 atoms) to 27 s (24 atoms) on 4 vCPUs (AMD EPYC), summing to 1.9 min.", "The learned potentials MACE-MPA-0, PET-MAD, PET-OMat and PET-OMATPES, relaxation in each (1 atom): 22 s on 4 vCPUs (AMD EPYC).", "Together these used 9.1 vCPU-minutes."]}}